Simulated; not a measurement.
{"formula": "CaPd2Ga3", "space_group": "P6/mmm", "property": "relaxed structure and formation energy", "method": {"name": "r²SCAN", "program": "dft", "known_error": "On alloys and other crystals with few anions or none in our tests, it missed measured formation enthalpies by 0.05 eV per atom and volumes by 1.5% on average. Its competing phases and elements may have used any of our builds. Put on one zero, their energies agreed within 0.13 meV per atom in nine of ten, but about one magnetic run in fifty ended in another state."}, "notes": ["A learned potential took the relaxation's first steps, and DFT finished it. No distortion of lower symmetry was looked for, except any that an order of spins or orbitals brings, so the crystal may be unstable against one.", "The hull is built from a list of measured and predicted phases of these elements, in the same method. Most of those were relaxed by a learned potential and then loosely by DFT, which in a few left the potential's cell as it was.", "In our tests the cohesive energies of 22 transition metals missed by 0.4 eV per atom on average, and a compound carries its elements' errors in proportion.", "The states at the Fermi level are averaged over about 0.1 eV.", "The formation energy is relative to fcc Ca, fcc Pd (ferromagnetic in r²SCAN, unlike the real metal; the moments lower that metal by about 10 meV per Pd atom) and α-Ga."], "structure": {"cell": {"a": 5.395, "c": 4.212}, "sites": [["Ca", "1a", 0, 0, 0], ["Pd", "2c", "1/3", "2/3", 0], ["Ga", "3g", 0.5, 0, 0.5]], "relaxed_in": "r²SCAN", "before_relaxation": {"source": "a calculated one from the Alexandria database", "space_group": "P6/mmm", "cell": {"a": 5.478, "c": 4.221}, "sites": [["Ca", "1a", 0, 0, 0], ["Pd", "2c", "1/3", "2/3", 0], ["Ga", "3g", 0.5, 0, 0.5]]}}, "values": {"formation_energy_eV_per_atom": -0.677, "energy_above_hull_meV_per_atom": 32, "cohesive_energy_eV_per_atom": 3.81, "band_gap_eV": 0.0, "states_at_fermi_level_per_eV_per_atom": 0.47, "unenhanced_sommerfeld_coefficient_mJ_per_K2_per_mol_of_atoms": 1.12, "density_g_per_cm3": 7.23, "volume_Å3_per_atom": 17.69, "magnetic_order": "none", "dimensions_of_bonding": 3, "is_polar": false, "nearest_neighbours_Å": {"Pd–Ga": 2.62, "Ca–Pd": 3.11}, "neighbours": {"Ca": "6 Pd at 3.11 Å and 12 Ga at 3.42 Å", "Pd": "6 Ga at 2.62 Å, 3 Ca at 3.11 Å and 3 Pd at 3.11 Å", "Ga": "4 Pd at 2.62 Å, 4 Ga at 2.70 Å and 4 Ca at 3.42 Å [icosahedron]"}, "lowest_mixture_of_other_formulas": [{"formula": "CaPdGa3", "space_group": "Cmcm", "share_of_atoms": 0.556, "formation_energy_eV_per_atom": -0.653, "structure_is_by_analogy": true}, {"formula": "CaPd3Ga2", "space_group": "Imma", "share_of_atoms": 0.333, "formation_energy_eV_per_atom": -0.818, "structure_is_from": "our own calculations"}, {"formula": "PdGa", "space_group": "P2_13", "share_of_atoms": 0.111, "formation_energy_eV_per_atom": -0.656, "structure_is_from": "the Materials Project"}], "energy_above_that_mixture_meV_per_atom": 32}, "notes_on_the_results": {"notes": ["Another structure of this formula, one built by analogy with a form of CaPd₂Al₃, in space group P6/mmm too but with its atoms arranged differently, lies 15 meV per atom below the crystal. That structure has a formation energy of −0.692 eV per atom and 17.8 Å³ per atom, and is listed with 18 atoms in its primitive cell. On its own mesh of k-points, that structure's gap is zero in r²SCAN.", "No lower state came from starting with parallel or opposed spins."]}, "run_times": {"relaxation_and_ground_state": ["The learned potential PET-MAD, first guess at the structure, which DFT may not use (6 atoms): 11 s on 4 vCPUs (AMD EPYC).", "r²SCAN single point, 12 runs: from 6 s (6 atoms, 490 k-points, light settings) to 18 s (12 atoms, 245 k-points, spin-polarised, light settings) on 4 vCPUs (Intel Xeon), summing to 2.5 min.", "r²SCAN single point, 2 runs (12 atoms, spin-polarised, light settings): 6 s (240 k-points) and 12 s (216 k-points) on 16 vCPUs.", "r²SCAN relaxation (6 atoms, 441 k-points, 5 steps): 12 s on 4 vCPUs (Intel Xeon).", "r²SCAN single point with band energies (6 atoms, 640 k-points, bands at 171 k-points): 16 s on 4 vCPUs (Intel Xeon).", "Together these used 17 vCPU-minutes."]}}